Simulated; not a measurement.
{"material": "amorphous LaPO₄ on GaN", "family": "amorphous insulators on GaN and silicon carbide", "design": {"channel": "GaN", "host": "P", "guest": "La", "share": 0.5, "nitrogen": 0}, "what": "one cell of amorphous LaPO₄", "formula": "La17O68P17", "method": "Quenched from the melt with the learned potential PET-MAD, which also gave the vibrations, and relaxed with its cell in r²SCAN (our DFT code). The gap with vibrations is from one snapshot, so its difference from the gap at rest is noisy. A gap is at Γ. It passes over one filled level for every 20 anions, and up to as many empty ones that are spread over fewer than ten atoms. The optical permittivity is from r²SCAN in VASP.", "check_against_measurements": {"summary": "Barriers for holes were compared with 18 photoemission values from three groups, mostly of simple oxides on GaN. A change of insulator within one group's values was 0.63 eV off, against 1.03 eV for predicting no change, but among the metal oxides alone it was hardly better than predicting no change. Barriers for electrons failed the same check (1.6 eV off, no better than no change), and oxynitrides, the interface's own dipole and the other properties are unchecked.", "properties": {"barrier for holes": {"bar": "missed, with an error in a change of 0.63 eV, where 0.5 was allowed and predicting no change gives 1.03", "least_change_taken_as_resolved": "0.65 eV"}}, "failed": {"barrier for electrons": "an error in a change of 1.63 eV, against a bar of 0.50 and 1.60 for predicting no change"}}, "known_limit": "Against 12 measured cases on GaN and SiC, ten of this method's conduction edges were within about 0.8 eV, as often high as low. MgO's was about 3 eV too low, and that of an oxide of Al and Ti 1.5 eV too high. So a change in the barrier for electrons between insulators was no better than predicting none.", "caveats": ["By our own rule, a cell is partly crystallised if its cations' strongest Bragg peak is over half a perfect crystal's. Glassy ones have 0.15 to 0.4 of it, and some lie between.", "The hybrid's gaps of these glasses can miss those of real films by about 2 eV either way. Silica's is 9.9 eV against a measured 8.9 (Afanas'ev and Stesmans, 2000), and MgO's barriers on GaN are 2.3 eV for holes and 0.1 for electrons, against a measured 1.2 and 2.8 (Supardan and colleagues, 2019)."], "quench_ps": 13.8, "partly_crystallised": false, "density_g_cm3": 4.439, "optical_permittivity_zz": 3.061, "gap_ev": {"r2scan": 4.93, "hse06": 6.213, "dielectric_dependent_pbe0": 7.728, "dielectric_dependent_pbe0_with_vibrations": 7.398}, "cations": {"La": {"anions_around": 7.647, "median_bond_angstrom": 2.535}, "P": {"anions_around": 4.0, "median_bond_angstrom": 1.536}}, "largest_force_left_ev_angstrom": 0.05, "structure_from_learned_potential": {"lattice_angstrom": [[11.331, 0.0, 0.0], [0.0, 11.331, 0.0], [0.0, 0.0, 11.331]], "sites_fractional": [["O", 0.0678, 0.7705, 0.3286], ["O", 0.8123, 0.3472, 0.882], ["O", 0.9522, 0.144, 0.8453], ["O", 0.1521, 0.5699, 0.0872], ["P", 0.2172, 0.4513, 0.0143], ["P", 0.2637, 0.7591, 0.6103], ["O", 0.4395, 0.2577, 0.3754], ["P", 0.9288, 0.9022, 0.5672], ["O", 0.0999, 0.0286, 0.0103], ["O", 0.4005, 0.7272, 0.625], ["La", 0.3483, 0.0961, 0.6917], ["O", 0.8556, 0.8075, 0.5016], ["P", 0.035, 0.6225, 0.0251], ["O", 0.7639, 0.5554, 0.5328], ["O", 0.6373, 0.3996, 0.2953], ["La", 0.1293, 0.8897, 0.8347], ["La", 0.1016, 0.5786, 0.3274], ["P", 0.5116, 0.7888, 0.6808], ["O", 0.1616, 0.2264, 0.1504], ["La", 0.4204, 0.4522, 0.278], ["O", 0.9928, 0.5305, 0.5248], ["P", 0.0395, 0.1931, 0.7527], ["O", 0.5239, 0.6242, 0.3552], ["La", 0.5057, 0.9003, 0.9355], ["O", 0.9841, 0.5166, 0.9584], ["O", 0.3095, 0.6509, 0.2319], ["O", 0.8151, 0.7417, 0.903], ["O", 0.3444, 0.2893, 0.6315], ["O", 0.5975, 0.4799, 0.0962], ["O", 0.7642, 0.3174, 0.1294], ["O", 0.962, 0.6656, 0.1276], ["O", 0.3805, 0.7166, 0.0189], ["O", 0.8976, 0.111, 0.0795], ["La", 0.4787, 0.5242, 0.9095], ["O", 0.8376, 0.9999, 0.5983], ["O", 0.6145, 0.7762, 0.5959], ["O", 0.4478, 0.8357, 0.3967], ["O", 0.724, 0.89, 0.0484], ["O", 0.3404, 0.4433, 0.0751], ["O", 0.6293, 0.1313, 0.9322], ["P", 0.6432, 0.3697, 0.1605], ["P", 0.1244, 0.2963, 0.261], ["La", 0.9647, 0.3124, 0.0218], ["La", 0.6713, 0.0944, 0.1497], ["O", 0.4894, 0.0102, 0.0901], ["O", 0.2511, 0.8941, 0.612], ["O", 0.248, 0.5043, 0.8904], ["P", 0.5285, 0.7533, 0.3276], ["O", 0.7276, 0.3548, 0.6882], ["La", 0.303, 0.0797, 0.0803], ["P", 0.3601, 0.4229, 0.6118], ["O", 0.4246, 0.0695, 0.496], ["O", 0.8822, 0.5077, 0.7415], ["O", 0.9675, 0.2135, 0.6395], ["O", 0.9244, 0.9234, 0.9597], ["O", 0.7885, 0.0196, 0.3309], ["O", 0.8845, 0.581, 0.3467], ["O", 0.4902, 0.9194, 0.7048], ["P", 0.8719, 0.5103, 0.463], ["La", 0.9014, 0.1628, 0.4383], ["O", 0.2, 0.709, 0.717], ["O", 0.4909, 0.7687, 0.1902], ["O", 0.3099, 0.949, 0.8875], ["La", 0.632, 0.3607, 0.5014], ["O", 0.6545, 0.8034, 0.3281], ["O", 0.2271, 0.7115, 0.4917], ["O", 0.0751, 0.7142, 0.9358], ["O", 0.4328, 0.449, 0.4994], ["La", 0.8686, 0.7964, 0.2802], ["P", 0.3564, 0.7456, 0.1482], ["O", 0.9714, 0.8427, 0.6817], ["O", 0.5508, 0.2694, 0.1456], ["O", 0.0226, 0.9612, 0.4902], ["O", 0.7047, 0.1725, 0.5285], ["O", 0.4295, 0.4765, 0.715], ["O", 0.9889, 0.9355, 0.1765], ["P", 0.7948, 0.8687, 0.9354], ["O", 0.1381, 0.101, 0.7347], ["O", 0.6847, 0.5308, 0.8167], ["La", 0.6437, 0.9718, 0.471], ["O", 0.0193, 0.3759, 0.2225], ["P", 0.9792, 0.0058, 0.0651], ["O", 0.5395, 0.7246, 0.7964], ["O", 0.5466, 0.1736, 0.7404], ["O", 0.2851, 0.8594, 0.1645], ["O", 0.219, 0.3855, 0.3042], ["O", 0.546, 0.3348, 0.8957], ["P", 0.7753, 0.4348, 0.7871], ["La", 0.7835, 0.693, 0.6975], ["P", 0.5304, 0.2057, 0.8738], ["La", 0.0961, 0.5131, 0.7368], ["O", 0.5468, 0.0758, 0.3194], ["La", 0.2112, 0.8961, 0.3753], ["O", 0.0873, 0.3096, 0.8033], ["O", 0.0877, 0.2105, 0.3582], ["O", 0.2371, 0.478, 0.5976], ["O", 0.4051, 0.163, 0.9044], ["O", 0.323, 0.0795, 0.2999], ["La", 0.7633, 0.1473, 0.742], ["O", 0.738, 0.9324, 0.8307], ["P", 0.4299, 0.1251, 0.3709], ["O", 0.8495, 0.3774, 0.442]]}, "structure_after_r2scan": {"lattice_angstrom": [[11.379, -0.174, 0.154], [-0.174, 11.487, 0.086], [0.154, 0.086, 11.385]], "sites_fractional": [["O", 0.0811, 0.7569, 0.3299], ["O", 0.7855, 0.3824, 0.9047], ["O", 0.9371, 0.1579, 0.8454], ["O", 0.1491, 0.5702, 0.0954], ["P", 0.2253, 0.4702, 0.0402], ["P", 0.2705, 0.7691, 0.6262], ["O", 0.4, 0.2559, 0.3682], ["P", 0.9346, 0.9036, 0.5579], ["O", 0.0908, 0.0287, 0.0177], ["O", 0.4058, 0.7405, 0.6301], ["La", 0.3471, 0.1014, 0.698], ["O", 0.8744, 0.7969, 0.4999], ["P", 0.0304, 0.6135, 0.0236], ["O", 0.774, 0.5502, 0.5312], ["O", 0.628, 0.3852, 0.3046], ["La", 0.1249, 0.8897, 0.8407], ["La", 0.1343, 0.5803, 0.3843], ["P", 0.5186, 0.7987, 0.6848], ["O", 0.1506, 0.3533, 0.0764], ["La", 0.4275, 0.4535, 0.2931], ["O", 0.9964, 0.5184, 0.5469], ["P", 0.0345, 0.1929, 0.7508], ["O", 0.5286, 0.6284, 0.3605], ["La", 0.4976, 0.8914, 0.9406], ["O", 0.9929, 0.5005, 0.9656], ["O", 0.314, 0.6461, 0.2453], ["O", 0.806, 0.7407, 0.8998], ["O", 0.3289, 0.2951, 0.6441], ["O", 0.5979, 0.4748, 0.1086], ["O", 0.7531, 0.3076, 0.139], ["O", 0.95, 0.6572, 0.1171], ["O", 0.3828, 0.7063, 0.0286], ["O", 0.886, 0.0995, 0.0783], ["La", 0.4843, 0.5252, 0.9061], ["O", 0.8347, 0.9913, 0.5776], ["O", 0.6198, 0.7893, 0.5964], ["O", 0.4588, 0.838, 0.3974], ["O", 0.7108, 0.8918, 0.0352], ["O", 0.3443, 0.4615, 0.0927], ["O", 0.6356, 0.1444, 0.9213], ["P", 0.6328, 0.3611, 0.1681], ["P", 0.1301, 0.306, 0.217], ["La", 0.9251, 0.3031, 0.0146], ["La", 0.664, 0.0915, 0.1464], ["O", 0.4864, 0.0086, 0.0877], ["O", 0.2546, 0.9005, 0.6299], ["O", 0.2372, 0.4828, 0.9096], ["P", 0.5366, 0.7558, 0.3282], ["O", 0.7566, 0.3491, 0.6957], ["La", 0.3034, 0.0722, 0.0805], ["P", 0.352, 0.425, 0.616], ["O", 0.42, 0.0769, 0.5001], ["O", 0.8832, 0.5239, 0.7559], ["O", 0.9733, 0.1933, 0.6325], ["O", 0.9195, 0.9192, 0.9565], ["O", 0.7787, 0.0447, 0.3261], ["O", 0.9184, 0.5639, 0.3559], ["O", 0.4964, 0.9257, 0.7133], ["P", 0.8847, 0.5001, 0.4731], ["La", 0.8981, 0.1628, 0.4235], ["O", 0.2065, 0.7102, 0.7301], ["O", 0.4948, 0.7673, 0.1929], ["O", 0.3036, 0.9459, 0.9009], ["La", 0.6425, 0.3589, 0.5191], ["O", 0.6635, 0.8066, 0.3233], ["O", 0.2327, 0.7231, 0.5085], ["O", 0.0757, 0.6997, 0.9302], ["O", 0.4444, 0.4405, 0.5136], ["La", 0.8823, 0.7635, 0.2844], ["P", 0.3605, 0.7393, 0.157], ["O", 0.9766, 0.8578, 0.677], ["O", 0.5389, 0.2657, 0.1462], ["O", 0.0282, 0.9652, 0.477], ["O", 0.7122, 0.1737, 0.5288], ["O", 0.3984, 0.4885, 0.7238], ["O", 0.9678, 0.9228, 0.1745], ["P", 0.7886, 0.8668, 0.9283], ["O", 0.1336, 0.1038, 0.7531], ["O", 0.6716, 0.5295, 0.7845], ["La", 0.6376, 0.9787, 0.4618], ["O", 0.9978, 0.3041, 0.234], ["P", 0.9674, 0.9977, 0.0658], ["O", 0.5428, 0.7287, 0.7966], ["O", 0.55, 0.1911, 0.7311], ["O", 0.2898, 0.8498, 0.1689], ["O", 0.1951, 0.3963, 0.2894], ["O", 0.5351, 0.3389, 0.8937], ["P", 0.7741, 0.4441, 0.7879], ["La", 0.785, 0.7003, 0.6926], ["P", 0.5341, 0.2112, 0.8663], ["La", 0.0983, 0.5131, 0.7469], ["O", 0.5453, 0.0993, 0.3241], ["La", 0.2179, 0.8921, 0.3785], ["O", 0.0781, 0.3141, 0.7891], ["O", 0.1781, 0.1869, 0.2138], ["O", 0.2352, 0.4802, 0.5783], ["O", 0.4124, 0.155, 0.8996], ["O", 0.3306, 0.0561, 0.3025], ["La", 0.7628, 0.1318, 0.729], ["O", 0.7443, 0.9293, 0.8192], ["P", 0.4212, 0.1274, 0.3724], ["O", 0.8566, 0.3709, 0.4514]]}, "run_times": ["r²SCAN and HSE06 on the channel's crystal in our DFT code (4 atoms): 11 s on 16 vCPUs (Intel Xeon).", "melt, quench and vibrations of the glass with PET-MAD, 6 runs (102 atoms): 2,076 to 2,611 s each on 4 vCPUs (AMD EPYC).", "r²SCAN relaxation of the glass in our DFT code, 6 runs (102 atoms): 250 to 768 s each on 16 vCPUs (AMD EPYC, Intel Xeon).", "levels of the glass in our DFT code, once with HSE06 and twice with dielectric-dependent PBE0, 6 runs (102 atoms): 249 to 305 s each on 16 vCPUs (AMD EPYC).", "melt and quench of the insulator on the channel with PET-MAD, 10 runs (285 atoms): 824 to 2,531 s each on 16 vCPUs (AMD EPYC, Intel Xeon).", "r²SCAN relaxation of the stack in our DFT code, 10 runs (375 atoms): 431 to 1,050 s each on 16 vCPUs (AMD EPYC, Intel Xeon)."]}